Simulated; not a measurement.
{"formula": "Cr2Ta2O11", "space_group": "R-3m", "property": "dielectric response", "method": {"name": "r²SCAN perturbation theory for the field, and r²SCAN+rVV10 finite displacements for the vibrations, at 0 K", "program": "dft"}, "notes": ["The indices and the reflectance, at normal incidence, hold well below the gap and above the vibrations, and the polarisability is by Clausius and Mossotti's relation. A single permittivity is a mean over directions, and the single index and the reflectance follow from the mean electronic permittivity. The principal indices are listed lowest first, and the birefringence is their spread.", "Tensors have x along a and y in the plane of a and b, and a Born tensor is that of the atom at its site's listed position, with a row for each direction of the field. An element's sites are numbered in the structure's order.", "The listed frequencies are harmonic, at Γ and transverse, with each degenerate set given once, and a negative one is imaginary. Stability away from Γ wasn't calculated.", "The values leave out spin–orbit coupling.", "The remaining notes are on the crystal's structure and ground state.", "The gap in r²SCAN+rVV10 is typically 20 to 30% too narrow, by our tests."], "caution": "Some of these results are doubtful; see the notes after them.", "structure": {"cell": {"a": 5.527, "c": 23.794}, "sites": [["Cr", "6c", 0, 0, 0.3815], ["Ta", "6c", 0, 0, 0.1236], ["O", "6c", 0, 0, 0.3157], ["O", "9d", 0.5, 0, 0.5], ["O", "18h", 0.1645, 0.8355, 0.5957]], "relaxed_in": "r²SCAN+rVV10", "starting_structure": "a calculated one from the Open Quantum Materials Database"}, "values": {"static_permittivity": null, "electronic_permittivity": 4.75, "ionic_permittivity": null, "refractive_index": 2.18, "principal_refractive_indices": [2.019, 2.254, 2.254], "birefringence": 0.235, "reflectance_below_the_gap": 0.137, "electronic_polarisability_Å3_per_formula_unit": 27.8, "static_permittivity_tensor": null, "electronic_permittivity_tensor": [[5.08, 0, 0], [0, 5.08, 0], [0, 0, 4.08]], "born_charges_e": [{"site": "Cr", "mean": 4.3, "tensor": [[4.8, 0, 0], [0, 4.8, 0], [0, 0, 3.28]]}, {"site": "Ta", "mean": 8.95, "tensor": [[9.82, 0, 0], [0, 9.82, 0], [0, 0, 7.22]]}, {"site": "O1", "mean": -0.96, "tensor": [[-0.36, 0, 0], [0, -0.36, 0], [0, 0, -2.18]]}, {"site": "O2", "mean": -3.23, "tensor": [[-1.42, 0, 0], [0, -5.79, 2.74], [0, 2.06, -2.48]]}, {"site": "O3", "mean": -2.48, "tensor": [[-4.01, 1.83, 1.98], [1.83, -1.89, -1.15], [1.36, -0.79, -1.53]]}], "infrared_active_frequencies_cm-1": [-29, 114, 187, 218, 286, 335, 382, 396, 420, 639, 796, 866, 1046, 1091], "permittivity_that_each_adds": null, "other_optical_frequencies_cm-1": [34, 91, 142, 174, 175, 189, 232, 279, 340, 391, 433, 807, 994, 1066], "highest_polar_longitudinal_frequency_cm-1": 1102}, "ground_state": {"method": "r²SCAN+rVV10", "program": "dft", "energy_above_hull_meV_per_atom": 0, "magnetic_order": "none"}, "notes_on_the_results": {"notes": ["The static permittivity is too unsure to count as a result. A polar vibration, at 29i cm⁻¹, is too near zero to tell whether the crystal would distort, since for such a vibration a real frequency under 31 cm⁻¹ can't be told from an imaginary one. From the electrons and the real vibrations alone, the static permittivity would be 58.8 in the plane of a and b and 8.89 along c, with a mean of 42.2. That leaves out a polar vibration that came out imaginary or at zero, so a real crystal's value may be far higher for a field along that vibration's dipole.", "The lowest optical vibration's kinetic energy is 92% O, and the highest one's 80% O and 19% Cr.", "By site, the lowest vibration's kinetic energy is 46% O3 and 42% O2.", "The structure's symmetry forbids piezoelectricity."], "on_the_method": {"known_error": "In our tests against measurements, in r²SCAN, electronic permittivities under 5, in transition metals' compounds, were typically 10% off (4 crystals)."}}, "run_times": {"this_property": ["r²SCAN+rVV10 finite-difference Γ-point phonons with their ground state (15 atoms, 108 k-points): 61 s on 16 vCPUs (AMD EPYC).", "r²SCAN DFPT permittivity and Born charges with their ground state (15 atoms, 108 k-points, further k-points of its own for the field's response): 14 s on 16 vCPUs (AMD EPYC).", "Together these used 20 vCPU-minutes."]}}